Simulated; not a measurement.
{"series": "on hydroxylated wurtzite ZnO(0001), with 5.6 bridging OH per nm²: M(NMe₂)₃ binds at O–H and loses NMe₂ as HNMe₂", "what_changes": "the central atom M", "about": "These values are gathered from the members' own records, and the series may have further members that aren't given here. A pair of members is compared in the methods that have both. The methods disagree on it if two put it in opposite orders, each by more than any stated margin, and it's otherwise too close to tell if one is within that margin. Signs are counted likewise. A percentage is null where the mean size is within the margin. Agreement between methods doesn't show that they're right.", "quantities": [{"quantity": "the barrier from the lowest earlier minimum on the surface to the saddle, in eV"}, {"quantity": "the largest rise on the whole way from the reactants to the products, any desorption included, in eV"}, {"quantity": "the saddle's energy from the gas, in eV", "methods_and_checks": ["Plane-wave PAW DFT on slabs in the DFT code, with no zero-point terms. A learned potential proposed the structures, r²SCAN+rVV10 converged them, and any other method is a single point on those. This sort of step missed our check against measurements. Against 4 measured apparent activation energies, of silanes with silica's OH and of water with Al–CH₃, with zero-point terms added, r²SCAN+rVV10 was off by 0.27 eV on average (31% of their mean size), and too low in 2. On the same structures the error was 0.26 eV (30%) in HSE06-D3(BJ), 0.28 eV (33%) in rev-vdW-DF2, 0.48 eV (56%) in RPBE. Of 5 differences over 0.3 eV between those cases, r²SCAN+rVV10 had the right sign in 3, and was off by 0.45 eV (55%) on average. One reference was measured in supercritical CO₂, and one is our slope through two measured rates. No barrier of a metal precursor, or on a nitride, was checked. As a rough test of energies, one molecule's ligand exchanges in r²SCAN+rVV10 released this share of a whole cycle's measured heat, which includes the film's condensation: 72% for Al₂O₃. RPBE has no dispersion term, so can put a state that dispersion binds, as it does a large adsorbed molecule, far too high. The methods' agreement is therefore also counted without it."], "members": [{"member": "Ga (monomer)", "note": "Its own record lists a doubt.", "HSE06-D3(BJ)": -1.99, "rev-vdW-DF2": -1.65, "RPBE": 0.03}, {"member": "In (monomer)", "note": "Its own record lists a doubt. ", "r²SCAN+rVV10": -2.91, "HSE06-D3(BJ)": -2.93, "rev-vdW-DF2": -2.38, "RPBE": -0.36}]}, {"quantity": "the adsorption energy, in eV", "methods_and_checks": ["Plane-wave PAW DFT on slabs in the DFT code, with no zero-point terms. A learned potential proposed the structures, r²SCAN+rVV10 converged them, and any other method is a single point on those. This sort of step missed our check against measurements. Against 4 measured apparent activation energies, of silanes with silica's OH and of water with Al–CH₃, with zero-point terms added, r²SCAN+rVV10 was off by 0.27 eV on average (31% of their mean size), and too low in 2. On the same structures the error was 0.26 eV (30%) in HSE06-D3(BJ), 0.28 eV (33%) in rev-vdW-DF2, 0.48 eV (56%) in RPBE. Of 5 differences over 0.3 eV between those cases, r²SCAN+rVV10 had the right sign in 3, and was off by 0.45 eV (55%) on average. One reference was measured in supercritical CO₂, and one is our slope through two measured rates. No barrier of a metal precursor, or on a nitride, was checked. As a rough test of energies, one molecule's ligand exchanges in r²SCAN+rVV10 released this share of a whole cycle's measured heat, which includes the film's condensation: 72% for Al₂O₃. RPBE has no dispersion term, so can put a state that dispersion binds, as it does a large adsorbed molecule, far too high. The methods' agreement is therefore also counted without it."], "members": [{"member": "Ga (monomer)", "note": "Its own record lists a doubt. In its adsorbed state a bond of the surface's own has already changed.", "r²SCAN+rVV10": -3.71, "HSE06-D3(BJ)": -3.7, "rev-vdW-DF2": -3.1, "RPBE": -0.92}, {"member": "In (monomer)", "note": "Its own record lists a doubt. ", "HSE06-D3(BJ)": -3.21, "rev-vdW-DF2": -2.63, "RPBE": -0.46}]}, {"quantity": "the reaction energy, in eV", "methods_and_checks": ["Plane-wave PAW DFT on slabs in the DFT code, with no zero-point terms. A learned potential proposed the structures, r²SCAN+rVV10 converged them, and any other method is a single point on those. This sort of step missed our check against measurements. Against 4 measured apparent activation energies, of silanes with silica's OH and of water with Al–CH₃, with zero-point terms added, r²SCAN+rVV10 was off by 0.27 eV on average (31% of their mean size), and too low in 2. On the same structures the error was 0.26 eV (30%) in HSE06-D3(BJ), 0.28 eV (33%) in rev-vdW-DF2, 0.48 eV (56%) in RPBE. Of 5 differences over 0.3 eV between those cases, r²SCAN+rVV10 had the right sign in 3, and was off by 0.45 eV (55%) on average. One reference was measured in supercritical CO₂, and one is our slope through two measured rates. No barrier of a metal precursor, or on a nitride, was checked. As a rough test of energies, one molecule's ligand exchanges in r²SCAN+rVV10 released this share of a whole cycle's measured heat, which includes the film's condensation: 72% for Al₂O₃. RPBE has no dispersion term, so can put a state that dispersion binds, as it does a large adsorbed molecule, far too high. The methods' agreement is therefore also counted without it."], "members": [{"member": "Ga (monomer)", "note": "Its own record lists a doubt.", "r²SCAN+rVV10": -2.31, "HSE06-D3(BJ)": -2.42, "rev-vdW-DF2": -2.04, "RPBE": -1.26}, {"member": "In (monomer)", "note": "Its own record lists a doubt. ", "r²SCAN+rVV10": -2.44, "HSE06-D3(BJ)": -2.56, "rev-vdW-DF2": -2.18, "RPBE": -1.37}], "agreement": {"margin": 0.03, "all methods but RPBE": {"on_each_member's_sign": {"agree": 2, "disagree": 0}, "on_each_pair's_order": {"agree": 1, "disagree": 0}}, "all methods": {"on_each_member's_sign": {"agree": 2, "disagree": 0}, "on_each_pair's_order": {"agree": 1, "disagree": 0}}, "HSE06-D3(BJ) against r²SCAN+rVV10": {"on_each_member's_sign": {"agree": 2, "disagree": 0}, "on_each_pair's_order": {"agree": 1, "disagree": 0}, "mean_difference": -0.115, "mean_absolute_difference_as_percent_of_the_mean_size": 4.8, "mean_absolute_difference_in_changes_between_members_as_percent_of_their_mean_size": 7.7}, "rev-vdW-DF2 against r²SCAN+rVV10": {"on_each_member's_sign": {"agree": 2, "disagree": 0}, "on_each_pair's_order": {"agree": 1, "disagree": 0}, "mean_difference": 0.265, "mean_absolute_difference_as_percent_of_the_mean_size": 11.2, "mean_absolute_difference_in_changes_between_members_as_percent_of_their_mean_size": 7.7}, "RPBE against r²SCAN+rVV10": {"on_each_member's_sign": {"agree": 2, "disagree": 0}, "on_each_pair's_order": {"agree": 1, "disagree": 0}, "mean_difference": 1.06, "mean_absolute_difference_as_percent_of_the_mean_size": 44.6, "mean_absolute_difference_in_changes_between_members_as_percent_of_their_mean_size": 15.4}}}]}